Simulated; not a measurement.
{"material": "Imma BaAg₂(112) on Fm-3m TiN(100)", "family": "joints between two conductors", "design": {"substrate": "TiN", "film": "BaAg2", "fit": 1}, "method": "One abrupt interface between two stoichiometric slabs in vacuum, at 0 K, with the film strained to the substrate. Indices are on the axes of each space group's standard setting. Each crystal was relaxed beforehand in r²SCAN+rVV10 in VASP. The learned potential PET-MAD ranked its faces and endings, and with D3 chose the arrangement, and but for magnetic metals and some other magnets set the film's thinning and inner displacements and each slab's far face, which DFT holds as they are. r²SCAN+rVV10 in our DFT code (PAW, 480 eV, dipole correction) relaxed up to 6 Å on each side of the interface, and the same atoms of each slab alone, for up to three pairs of endings. The values are those of the pair with the highest work of separation less the cost of its two cuts, which is the potential's less what the bare slabs gain in DFT.", "check_against_measurements": {"summary": "The works were compared with published values for 30 pairs. The 6 pairs of solid elements, whose values rest on estimated surface energies, were 0.27 J/m² off (root mean square), but the 24 of a metal on a carbide, nitride or boride, mostly measured as liquid drops and then raised by 28% (the median by which the solid metals' calculated surface energies exceed their liquids' measured surface tensions), were 1.3 J/m² too high on average, and their differences hardly beat predicting none (1.15 against 1.26 J/m²). The work functions of 41 faces, nearly all of elements, were 0.31 eV off, and 0.11 eV too low on average. Works between other compounds, and the distance, are unchecked. About a fifth of the library was added after this comparison: most of its magnets, ordered alloys and semimetals, every crystal of over 24 atoms, and those with Pr, Nd or a noble gas.", "properties": {"work of separation": {"bar": "missed, with an error in a change of 1.18 J/m², against a bar of 0.45 and 1.44 for predicting no change", "least_change_taken_as_resolved": "1.45 J/m²"}, "contact potential": {"bar": "missed, with an error in a change of 0.41 eV, against a bar of 0.30 and 0.82 for predicting no change", "least_change_taken_as_resolved": "0.45 eV"}}}, "warnings": ["Nothing tests how far the two crystals would react in time, or whether this interface could be grown. Other faces, endings or oxygen contents can give very different values."], "substrate": {"formula": "TiN", "space_group": "Fm-3m", "lattice_lengths_A": [4.233, 4.233, 4.233], "face": "(100)", "cells_in_the_ending": 1, "outer_planes_before_relaxing": "TiN, TiN at 2.1 Å", "on_the_relaxed_bare_face": "each element's outermost atom lies at a depth of 0.0 Å for N and 0.2 Å for Ti", "bare_work_function_eV": 2.83}, "film": {"formula": "BaAg2", "space_group": "Imma", "lattice_lengths_A": [4.95, 7.989, 8.359], "face": "(112)", "cells_in_the_ending": 1, "outer_planes_before_relaxing": "Ag, BaAg at 0.4 Å, BaAg at 1.2 Å, Ag at 1.6 Å", "on_the_relaxed_bare_face": "each element's outermost atom lies at a depth of 0.0 Å for Ag and 0.1 Å for Ba", "note": "The lattice lengths are the unstrained crystal's, and the bare levels the strained film's.", "bare_work_function_eV": 2.82}, "fit": "1 cell of BaAg₂(112) on 6 of TiN(100), with [11-1] along [011], in 53.7 Å² and 96 atoms; the film is strained by +1.3% and −4.8% in the plane and +1.6% along its normal", "values": {"work_of_separation_J_per_m2": 0.93, "shortest_distance_across_A": 2.36, "contact_potential_eV": -0.01}, "standard_errors": {}, "definitions": {"work_of_separation_J_per_m2": "The energy to part the interface into two relaxed slabs, with the film still strained.", "shortest_distance_across_A": "The shortest distance between an atom of the substrate and one of the film.", "contact_potential_eV": "The film's work function less the substrate's, on the bare faces that join."}, "search": ["the learned potential PET-MAD, with D3's dispersion, relaxed 30 placings of 3 pairs of endings, and has a work of separation of 1.03 J/m² for this one", "TiN ends, before relaxing and in one cell of its face, in TiN, TiN at 2.1 Å", "BaAg₂ ends, before relaxing and in one cell of its face, in Ag, BaAg at 0.4 Å, BaAg at 1.2 Å, Ag at 1.6 Å"], "other_endings": ["in the same DFT with BaAg₂ ending in BaAg, BaAg at 0.9 Å, Ag at 1.3 Å, Ag at 2.6 Å, which ranks 0.13 J/m² behind: contact potential −0.26 eV and work of separation 0.89 J/m², with a bare work function of 2.57 eV for BaAg₂ and Ag–N nearest across (its joined cell's furthest atom, of Ba, moved 0.53 Å)", "in the same DFT with BaAg₂ ending in BaAg, Ag at 0.5 Å, Ag at 1.8 Å, BaAg at 2.2 Å, which ranks 0.20 J/m² behind: contact potential −0.24 eV and work of separation 0.80 J/m², with a bare work function of 2.59 eV for BaAg₂ and Ag–N nearest across (its joined cell's furthest atom, of Ba, moved 0.31 Å)"], "bonding": "shortest distance across 2.36 Å (Ag–N, the film's atom first); contacts within 1.17 times their covalent radii and 0.7 Å of both atoms' shortest: Ag–N 1.9 per nm² at 2.36 Å, Ba–N 3.7 per nm² at 2.81–3.24 Å, Ag–Ti 9.3 per nm² at 2.97–3.55 Å, Ba–Ti 7.4 per nm² at 3.39–3.91 Å", "structure": {"cell_A": [[-5.986, 0.0, 0.0], [-2.993, -8.979, 0.0], [0.0, 0.0, 38.4]], "symbols": "Ti N Ti N Ti N Ti N Ti N Ti N Ti N Ti N Ti N Ti N Ti N Ti N Ti N Ti N Ti N Ti N Ti N Ti N Ti N Ti N Ti N Ti N Ti N Ti N Ti N Ti N Ti N Ti N Ti N Ti N Ti N Ti N Ti N Ti N Ti N Ti N Ag Ba Ag Ag Ba Ag Ag Ba Ag Ag Ba Ag Ag Ba Ag Ag Ba Ag Ag Ba Ag Ag Ba Ag", "substrate_atoms": 72, "positions_from_the_learned_potential_A": [[-4.49, -4.49, 7.79], [-5.98, -5.99, 7.61], [-5.99, -5.99, 9.79], [-4.49, -4.49, 9.77], [-4.49, -4.49, 11.87], [-5.99, -5.99, 11.9], [-5.99, -5.98, 14.02], [-4.49, -4.49, 13.99], [-4.48, -4.5, 16.13], [-5.98, -5.99, 16.11], [-6.0, -6.01, 18.08], [-4.5, -4.48, 18.31], [-4.49, -1.5, 7.79], [-5.98, -2.99, 7.61], [-5.99, -3.0, 9.79], [-4.49, -1.5, 9.77], [-4.49, -1.5, 11.87], [-5.99, -2.99, 11.9], [-5.99, -2.99, 14.02], [-4.49, -1.5, 13.98], [-4.5, -1.49, 16.09], [-5.99, -2.99, 16.1], [-6.0, -2.97, 18.06], [-4.48, -1.51, 18.27], [-7.48, -4.49, 7.79], [-2.99, -5.99, 7.61], [-3.0, -5.99, 9.79], [-7.48, -4.49, 9.77], [-1.5, -4.49, 11.87], [-2.99, -5.99, 11.9], [-2.99, -5.98, 14.03], [-7.48, -4.49, 13.98], [-1.5, -4.49, 16.1], [-2.99, -5.98, 16.14], [-2.96, -5.97, 18.17], [-7.46, -4.48, 18.3], [-1.5, -1.5, 7.79], [-2.99, -2.99, 7.61], [-3.0, -3.0, 9.79], [-1.5, -1.5, 9.77], [-1.5, -1.5, 11.87], [-2.99, -2.99, 11.9], [-2.99, -2.99, 14.02], [-1.5, -1.5, 13.98], [-1.5, -1.48, 16.12], [-2.99, -2.99, 16.11], [-2.99, -3.0, 18.08], [-1.51, -1.51, 18.33], [-4.49, -7.48, 7.79], [-2.99, -0.0, 7.61], [-3.0, -0.0, 9.79], [-4.49, -7.48, 9.77], [-4.49, -7.48, 11.87], [-2.99, -0.0, 11.9], [-5.99, -8.98, 14.02], [-4.49, -7.48, 13.98], [-4.47, -7.49, 16.1], [-5.99, -8.98, 16.12], [-6.0, -8.98, 18.11], [-4.5, -7.48, 18.21], [-7.48, -7.48, 7.79], [-5.98, -0.0, 7.61], [-0.0, -0.0, 9.79], [-7.48, -7.48, 9.77], [-7.48, -7.48, 11.87], [-0.0, -0.0, 11.9], [-2.99, -8.98, 14.02], [-7.48, -7.48, 13.98], [-7.5, -7.49, 16.1], [-5.99, -0.01, 16.13], [-5.98, -0.01, 18.17], [-7.47, -7.48, 18.22], [-0.82, -0.13, 30.79], [-5.51, -3.24, 30.67], [-5.56, -7.02, 30.41], [-2.51, -2.2, 29.75], [-2.52, -5.89, 29.67], [-4.35, -0.11, 29.43], [-5.51, -5.55, 28.01], [-4.38, -8.8, 27.63], [-1.35, -3.49, 27.53], [-7.33, -7.66, 26.86], [-4.32, -2.36, 26.68], [-3.18, -5.56, 26.36], [-1.37, -2.1, 24.94], [-6.21, -5.3, 24.74], [-6.23, -8.97, 24.52], [-3.13, -4.12, 23.81], [-3.23, -7.82, 23.75], [-5.0, -2.0, 23.37], [-6.3, -7.55, 22.03], [-2.05, -1.76, 21.49], [-2.22, -5.55, 21.48], [-5.07, -0.52, 20.97], [-5.18, -4.36, 21.07], [-4.01, -7.52, 20.53]], "relaxed_positions_A": [[-4.49, -4.49, 7.79], [-5.98, -5.99, 7.61], [-5.99, -5.99, 9.79], [-4.49, -4.49, 9.77], [-4.49, -4.49, 11.87], [-5.99, -5.99, 11.9], [-5.98, -5.98, 14.01], [-4.49, -4.49, 13.97], [-4.48, -4.5, 16.09], [-5.98, -5.99, 16.11], [-5.99, -6.02, 18.08], [-4.5, -4.48, 18.3], [-4.49, -1.5, 7.79], [-5.98, -2.99, 7.61], [-5.99, -3.0, 9.79], [-4.49, -1.5, 9.77], [-4.49, -1.5, 11.87], [-5.99, -2.99, 11.9], [-5.99, -2.99, 14.01], [-4.49, -1.5, 13.97], [-4.49, -1.48, 16.07], [-5.99, -2.99, 16.1], [-6.0, -2.96, 18.06], [-4.48, -1.51, 18.26], [-7.48, -4.49, 7.79], [-2.99, -5.99, 7.61], [-3.0, -5.99, 9.79], [-7.48, -4.49, 9.77], [-1.5, -4.49, 11.87], [-2.99, -5.99, 11.9], [-2.99, -5.98, 14.01], [-7.48, -4.49, 13.97], [-1.5, -4.5, 16.07], [-2.99, -5.99, 16.13], [-2.95, -5.98, 18.16], [-7.46, -4.48, 18.28], [-1.5, -1.5, 7.79], [-2.99, -2.99, 7.61], [-3.0, -3.0, 9.79], [-1.5, -1.5, 9.77], [-1.5, -1.5, 11.87], [-2.99, -2.99, 11.9], [-2.99, -3.0, 14.01], [-1.5, -1.5, 13.97], [-1.5, -1.48, 16.08], [-2.99, -2.99, 16.12], [-2.99, -3.0, 18.09], [-1.51, -1.51, 18.3], [-4.49, -7.48, 7.79], [-2.99, -0.0, 7.61], [-3.0, -0.0, 9.79], [-4.49, -7.48, 9.77], [-4.49, -7.48, 11.87], [-2.99, -0.0, 11.9], [-5.99, -8.99, 14.01], [-4.49, -7.48, 13.97], [-4.47, -7.49, 16.08], [-5.98, -8.97, 16.12], [-6.0, -8.97, 18.12], [-4.5, -7.48, 18.19], [-7.48, -7.48, 7.79], [-5.98, -0.0, 7.61], [-0.0, -0.0, 9.79], [-7.48, -7.48, 9.77], [-7.48, -7.48, 11.87], [-0.0, -0.0, 11.9], [-3.0, -8.98, 14.01], [-7.48, -7.48, 13.97], [-7.5, -7.49, 16.07], [-5.99, -0.0, 16.12], [-5.97, -0.01, 18.15], [-7.46, -7.48, 18.2], [-0.88, -0.12, 30.8], [-5.57, -3.23, 30.68], [-5.61, -7.01, 30.42], [-2.57, -2.19, 29.76], [-2.57, -5.88, 29.68], [-4.41, -0.1, 29.44], [-5.57, -5.54, 28.01], [-4.44, -8.79, 27.63], [-1.41, -3.48, 27.54], [-7.39, -7.65, 26.87], [-4.38, -2.35, 26.69], [-3.24, -5.55, 26.36], [-1.42, -2.09, 24.93], [-6.27, -5.29, 24.74], [-6.26, -8.95, 24.54], [-3.19, -4.12, 23.82], [-3.26, -7.83, 23.72], [-5.03, -1.99, 23.36], [-6.3, -7.56, 22.02], [-2.08, -1.78, 21.48], [-2.23, -5.58, 21.5], [-5.09, -0.48, 20.96], [-5.17, -4.39, 21.02], [-4.04, -7.52, 20.51]], "largest_force_eV_per_A": 0.025}, "run_times": ["structure search with the learned potential PET-MAD and D3 (96 atoms): 195 s on 16 vCPUs (AMD EPYC).", "r²SCAN+rVV10 relaxation of a slab in our DFT code, 7 runs (24 to 96 atoms): 31 to 236 s each on 16 vCPUs (AMD EPYC).", "r²SCAN+rVV10 single point of a slab in our DFT code, 7 runs (24 to 96 atoms): 21 to 203 s each on 16 vCPUs (AMD EPYC, Intel Xeon)."]}